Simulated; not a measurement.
{"formula": "LiCaUF8", "space_group": "I-4", "property": "phonon spectrum", "method": {"name": "harmonic phonons by finite displacements in r²SCAN+U", "program": "The DFT code for the forces and phonopy 4.13 for the interpolation, with our own scripts for the force constants and sums", "known_error": "In our tests of r²SCAN on magnetic insulators, mostly with a U, the highest optical frequency at Γ, without any longitudinal shift, was typically 1% from the measured one and at worst 35% (17 crystals), and the entropy, which lacks the spins' part, up to 22% too low (4)."}, "notes": ["The force constants are from frozen waves at 4 distinct wavevectors, on a superlattice that is at least 10 Å across.", "The LO–TO splitting is from Born charges and ε∞ found by perturbation theory with PBEsol+U, on the crystal as relaxed in PBEsol+U, with a U of 4 eV on uranium, so the longitudinal modes and the highest frequency are less sure than the rest.", "The optical frequencies at Γ are without the shift of the longitudinal modes.", "The sums over the modes are given whether or not the crystal survives to each temperature, and leave out anharmonicity, thermal expansion and the spins' part.", "An instability between the calculated wavevectors could be missed, as could a weak one to a uniform strain.", "The Debye temperature is that of a Debye spectrum with the same mean frequency, and can lie far from the usual one, which rests on the sound waves.", "The dispersion's lines are in the reciprocal axes of the conventional cell, and run from Γ up to the wave that doubles the primitive cell. A point with * is interpolated, which is least sure for the lowest branches, and can make a real mode imaginary. At ζ = 0 the longitudinal modes have their shift for that direction.", "Wavevectors q are in the reciprocal axes of the conventional cell.", "The vibrations are calculated without spin–orbit coupling, which can shift them with such heavy atoms.", "The remaining notes are on the crystal's structure and ground state.", "The ground state's moments on uranium are the spins alone, without the orbital moments that spin–orbit coupling brings. The real moments on uranium, and their order, may be quite different, or they may vanish.", "In our tests on UO₂, CeO₂ and CeF₃, the gap in r²SCAN+U was about 1 to 3 eV too narrow (against the measured gaps in Chen and Kaltsoyannis, J. Phys. Chem. C 126, 11426, 2022; Lukens et al., Chemical Science, 2023; and Itoh et al., Journal of Luminescence, 2009).", "With spin–orbit coupling a gap in r²SCAN+U is usually too narrow, so it needn't be nearer the real one than the gap without.", "r²SCAN+U can choose the wrong magnetic order, or give one to a crystal that really has none."], "caution": "The crystal's structure or ground state is in some doubt; see the notes after the results.", "structure": {"cell": {"a": 5.246, "c": 10.842}, "sites": [["Li", "2a", 0, 0, 0], ["Ca", "2c", 0, 0.5, 0.25], ["U", "2b", 0, 0, 0.5], ["F", "8g", 0.1654, 0.2027, 0.6556], ["F", "8g", 0.1743, 0.722, 0.0738]], "relaxed_in": "r²SCAN+U (U = 1 eV on uranium)", "starting_structure": "a calculated one from the Materials Project"}, "values": {"has_imaginary_modes": false, "highest_frequency_cm-1": 569, "optical_frequencies_at_gamma_cm-1": [98, 98, 119, 151, 151, 169, 174, 174, 188, 198, 202, 240, 266, 266, 270, 300, 300, 316, 342, 364, 375, 375, 380, 389, 393, 393, 422, 446, 446, 546], "highest_longitudinal_frequency_at_gamma_cm-1": 549, "frequencies_at_zone_boundary_cm-1": {"q = (1/2, 0, 1/2)": [27, 49, 81, 92, 119, 124, 140, 145, 163, 172, 192, 200, 212, 227, 230, 253, 267, 292, 297, 306, 315, 344, 352, 371, 374, 380, 396, 407, 423, 446, 466, 490, 568], "q = (0, 0, 1)": [42, 42, 70, 70, 90, 133, 133, 136, 170, 170, 178, 193, 201, 222, 248, 270, 270, 270, 306, 306, 312, 341, 362, 362, 362, 378, 406, 406, 419, 451, 451, 536, 552], "q = (1/2, 1/2, 0)": [50, 56, 77, 84, 104, 112, 128, 145, 180, 182, 184, 199, 218, 222, 250, 260, 267, 294, 301, 307, 315, 324, 358, 358, 380, 390, 409, 422, 428, 436, 455, 479, 546]}, "dispersion_cm-1": {"(ζ, 0, 0)": {"ζ = 0": [0, 0, 0, 98, 115, 119, 151, 164, 169, 174, 177, 188, 198, 202, 240, 266, 270, 276, 300, 316, 337, 342, 364, 375, 378, 380, 389, 393, 422, 425, 446, 546, 549], "ζ = 1/2*": [20, 53, 76, 93, 111, 127, 145, 151, 161, 170, 191, 200, 212, 226, 230, 252, 267, 291, 298, 304, 321, 343, 353, 366, 376, 381, 391, 401, 439, 445, 457, 492, 568], "ζ = 1": [42, 42, 70, 70, 90, 133, 133, 136, 170, 170, 178, 193, 201, 222, 248, 270, 270, 270, 306, 306, 312, 341, 362, 362, 362, 378, 406, 406, 419, 451, 451, 536, 552]}, "(ζ, ζ, 0)": {"ζ = 0": [0, 0, 0, 98, 115, 119, 151, 164, 169, 174, 177, 188, 198, 202, 240, 266, 270, 276, 300, 316, 337, 342, 364, 375, 378, 380, 389, 393, 422, 425, 446, 546, 549], "ζ = 1/4*": [30, 42, 61, 100, 108, 123, 142, 149, 163, 181, 186, 192, 208, 222, 236, 256, 277, 286, 302, 306, 324, 338, 359, 364, 382, 385, 397, 410, 414, 429, 452, 512, 562], "ζ = 1/2": [50, 56, 77, 84, 104, 112, 128, 145, 180, 182, 184, 199, 218, 222, 250, 260, 267, 294, 301, 307, 315, 324, 358, 358, 380, 390, 409, 422, 428, 436, 455, 479, 546]}, "(0, 0, ζ)": {"ζ = 0": [0, 0, 0, 98, 98, 119, 151, 151, 170, 174, 174, 188, 201, 221, 266, 266, 266, 270, 300, 300, 329, 342, 375, 375, 380, 381, 389, 393, 393, 446, 446, 546, 546], "ζ = 1/2*": [29, 29, 65, 85, 85, 129, 143, 143, 171, 171, 173, 192, 199, 220, 258, 268, 268, 270, 304, 304, 320, 342, 367, 367, 367, 379, 402, 402, 408, 448, 448, 540, 550], "ζ = 1": [42, 42, 70, 70, 90, 133, 133, 136, 170, 170, 178, 193, 201, 222, 248, 270, 270, 270, 306, 306, 312, 341, 362, 362, 362, 378, 406, 406, 419, 451, 451, 536, 552]}}, "density_of_states": {"bin_width_cm-1": 40, "percent_of_modes": [2, 7, 6, 9, 10, 10, 7, 11, 7, 12, 7, 6, 2, 2, 1]}, "mean_frequency_cm-1": 270, "mean_frequency_by_element_cm-1": {"Li": 374, "Ca": 220, "U": 138, "F": 280}, "debye_temperature_of_the_mean_frequency_K": 518, "widest_gap_cm-1": 7, "branch_groups": [{"branches": 22, "range_cm-1": [0, 344], "kinetic_energy_percent": {"F": 71, "Ca": 13, "U": 12}}, {"branches": 11, "range_cm-1": [351, 569], "kinetic_energy_percent": {"F": 76, "Li": 19}}], "zero_point_energy_meV_per_atom": 50.2, "vibrational_free_energy_meV_per_atom": {"50 K": 50, "100 K": 47, "200 K": 35, "298 K": 13, "600 K": -91, "1000 K": -288}, "vibrational_entropy_J_per_K_mol_atoms": {"50 K": 2.4, "100 K": 7.1, "200 K": 16.9, "298 K": 24.8, "600 K": 40.7, "1000 K": 53.1}, "isochoric_heat_capacity_J_per_K_mol_atoms": {"50 K": 4.1, "100 K": 10.1, "200 K": 18.0, "298 K": 21.2, "600 K": 23.9, "1000 K": 24.6}, "isochoric_specific_heat_at_298_K_J_per_g_K": 0.534, "mean_on_site_force_constant_N_per_m": {"Li": 62, "Ca": 135, "U": 505, "F": 106}}, "ground_state": {"method": "r²SCAN+U", "program": "dft", "energy_above_hull_meV_per_atom": 56, "magnetic_order": "ferromagnetic", "kind_of_order_is_decided_in_this_method": false}, "notes_on_the_results": {"notes": ["The zone's boundary is listed only where a wave doubles the cell. The softest mode there has 47% of its kinetic energy on U and 46% on F, and moves the atoms mostly perpendicular to c. F moves furthest.", "The forces are those of its calculated ferromagnetic order at 0 K.", "The remaining notes are on the crystal's structure and ground state.", "The magnetic order is undecided, since the lowest states are too close to rank with confidence."]}, "run_times": {"this_property": ["r²SCAN+U single point, 43 runs (spin-polarised): from 94 s (11 atoms, 6×6×6 k-mesh) to 13 min (22 atoms, 108 k-points) on 4 vCPUs, summing to 3.9 h.", "r²SCAN+U single point, 16 runs (spin-polarised): from 33 s (11 atoms, 6×6×6 k-mesh) to 2.4 min (22 atoms, 108 k-points) on 16 vCPUs, summing to 26 min.", "r²SCAN+U single point, 19 runs (22 atoms, 108 k-points, spin-polarised): 12 to 15 s each on one H100 GPU, summing to 4.2 min.", "PBEsol+U single point, 5 runs (11 atoms, spin-polarised): from 5 s (32 k-points, light settings) to 17 s (75 k-points) on 4 vCPUs, summing to 52 s.", "PBEsol+U search for the lowest filling of the orbitals, 2 runs (11 atoms, 16 k-points, spin-polarised, light settings): 6 to 15 s each on 4 vCPUs (Intel Xeon).", "PBEsol+U relaxation (11 atoms, 75 k-points, spin-polarised, 6 steps): 32 s on 4 vCPUs (AMD EPYC 9R45).", "PBEsol+U single point with band energies, 2 runs (11 atoms, 245 k-points, spin-polarised): 29 s (bands at 82 k-points) and 31 s (bands at 15 k-points) on 4 vCPUs.", "PBEsol+U DFPT permittivity and Born charges with their ground state (11 atoms, 75 k-points, spin-polarised): 3.5 min on 4 vCPUs (Intel Xeon 6975P-C).", "phonopy, phonon spectrum and thermal properties from given force constants (11 atoms): 4 s on 4 vCPUs (AMD EPYC).", "phonopy, phonon density of states from given force constants (11 atoms): 3 s on 4 vCPUs (AMD EPYC).", "phonopy, phonon dispersion from given force constants (11 atoms): 1 s on 4 vCPUs (Intel Xeon).", "Together these used 23 vCPU-hours and 4.2 min of an H100."]}}